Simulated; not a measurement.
{"formula": "CuAlS2", "space_group": "I-42d", "property": "lattice thermal conductivity", "of": {"temperature_K": 300}, "method": {"name": "the phonons' Boltzmann equation with three-phonon, four-phonon and isotope scattering, and wave-like tunnelling between branches, on forces from r²SCAN", "program": "The DFT code, phono3py 4.13 and FourPhonon 1.3, with our own scripts for the force constants", "known_error": "In our test of r²SCAN near 300 K on 44 crystals that are bonded in three dimensions, it lay typically 13% above single crystals' measured values and 50% above polycrystals', and one in ten was off by a factor of 2."}, "notes": ["The conductivity is a mean over directions, for the perfect lattice as it is at 0 K, whether or not that survives to this temperature.", "The force constants were fitted to the forces in 140 randomly displaced supercells, with Born charges found by perturbation theory with r²SCAN.", "The strongest bonds set the cubic forces' share, which says little of a loosely held atom.", "The carriers' medians are weighted by the heat that each mode carries, and that of the free path needn't be the product of the other two. These medians follow whichever modes still carry the heat, so more scattering can raise them.", "Branches are counted from the lowest at each wavevector.", "The phonons' mesh has 1,210 wavevectors, and a listed mode's share of the heat is that of all its equivalent wavevectors together. The modes nearest Γ also stand for the longer waves that the mesh misses, so their shares, and those of the lowest frequencies, depend on the mesh.", "Tunnelling between branches is in the conductivity, and is left out of the shares of the heat and of the medians. Tunnelling isn't calculated again for any figure in grains, with one isotope or without four-phonon scattering.", "The grains' walls are taken to scatter every phonon.", "Wavevectors q are in the reciprocal axes of the conventional cell.", "The remaining notes are on the crystal's structure and ground state.", "r²SCAN puts Cu's and Ag's filled d levels too high, so such a compound's gap is typically 0.6 to 1.1 eV too narrow, and can close."], "structure": {"cell": {"a": 5.294, "c": 10.478}, "sites": [["Cu", "4a", 0, 0, 0], ["Al", "4b", 0, 0, 0.5], ["S", "8d", 0.2568, 0.25, 0.125]], "relaxed_in": "r²SCAN", "starting_structure": "a measured one from the Crystallography Open Database"}, "values": {"conductivity_W_per_m_K": 7.0, "conductivity_by_axis_W_per_m_K": {"a": 7.1, "b": 7.1, "c": 6.8}, "isotopically_pure_conductivity_W_per_m_K": 7.0, "conductivity_in_100_nm_grains_W_per_m_K": 2.5, "lattice_thermal_diffusivity_mm2_per_s": 3.6, "isochoric_heat_capacity_MJ_per_m3_K": 1.95, "heat_carriers": {"median_free_path_nm": 310, "median_speed_km_per_s": 3.2, "median_lifetime_ps": 82, "percent_of_heat_capacity_that_carries_half_the_heat": 0.2}, "frequency_below_which_heat_is_carried_cm-1": {"50%": 33, "90%": 67}, "percent_of_heat_by_frequency_cm-1": {"0 to 40": 60, "40 to 60": 26, "60 to 80": 7, "80 to 100": 2, "100 to 120": 0, "120 to 140": 0, "over 140": 5}, "percent_of_heat_by_branch": {"1": 38, "2": 38, "3": 17, "4": 0, "5": 1, "6": 0, "7 to 24": 5}, "modes_that_carry_the_most_heat": [{"branch": 2, "at": "q = (1/11, 0, 0)", "equivalent_wavevectors": 4, "frequency_cm-1": 22, "speed_km_per_s": 3.6, "lifetime_ps": 340, "percent_of_heat": 10.7}, {"branch": 3, "at": "q = (1/11, 0, 0)", "equivalent_wavevectors": 4, "frequency_cm-1": 33, "speed_km_per_s": 5.6, "lifetime_ps": 110, "percent_of_heat": 8.4}, {"branch": 1, "at": "q = (1/11, 0, 1/5)", "equivalent_wavevectors": 8, "frequency_cm-1": 22, "speed_km_per_s": 2.5, "lifetime_ps": 220, "percent_of_heat": 5.9}, {"branch": 2, "at": "q = (1/11, 0, 1/5)", "equivalent_wavevectors": 8, "frequency_cm-1": 33, "speed_km_per_s": 3.6, "lifetime_ps": 92, "percent_of_heat": 5.2}, {"branch": 1, "at": "q = (1/11, 0, 0)", "equivalent_wavevectors": 4, "frequency_cm-1": 20, "speed_km_per_s": 3.5, "lifetime_ps": 170, "percent_of_heat": 5.1}, {"branch": 2, "at": "q = (1/11, 1/11, 1/5)", "equivalent_wavevectors": 8, "frequency_cm-1": 30, "speed_km_per_s": 2.9, "lifetime_ps": 110, "percent_of_heat": 3.5}, {"branch": 1, "at": "q = (1/11, 1/11, 1/5)", "equivalent_wavevectors": 8, "frequency_cm-1": 29, "speed_km_per_s": 2.7, "lifetime_ps": 120, "percent_of_heat": 3.2}, {"branch": 3, "at": "q = (0, 0, 1/5)", "equivalent_wavevectors": 2, "frequency_cm-1": 37, "speed_km_per_s": 5.6, "lifetime_ps": 72, "percent_of_heat": 3.1}], "heat_capacity_weighted_anharmonic_linewidth_percent_of_frequency": 2.4, "cubic_forces_at_classical_thermal_displacements_percent_of_harmonic": 20, "four_phonon_percent_of_heat_carrying_phonons_scattering": 15, "tunnelling_percent_of_conductivity": 2}, "ground_state": {"method": "r²SCAN", "program": "dft", "energy_above_hull_meV_per_atom": 0, "magnetic_order": "none"}, "notes_on_the_results": {"notes": ["The conductivity would be 18% higher without four-phonon scattering, and unchanged in the relaxation-time approximation.", "Our own correction for the longest sound waves, which phono3py's mesh samples poorly, gives 22% of the conductivity.", "A separate calculation of its harmonic spectrum, by frozen waves, found no imaginary mode at its own wavevectors."]}, "run_times": {"this_property": ["Drawing of randomly displaced supercells: 1 s on 4 vCPUs (AMD EPYC).", "r²SCAN single point, 46 runs: from 9 s (40 atoms, 12 k-points) to 28 s (40 atoms, 24 k-points) on 16 vCPUs, summing to 10 min.", "r²SCAN single point, 98 runs: from 9 s (24 atoms, 12 k-points) to 47 s (40 atoms, 9 k-points) on 4 vCPUs (AMD EPYC), summing to 34 min.", "r²SCAN DFPT permittivity and Born charges with their ground state (8 atoms, 5×5×5 k-mesh, 6×6×6 k-mesh for the field's response in a reduced basis): 89 s on 16 vCPUs (AMD EPYC).", "phono3py and FourPhonon, phonon Boltzmann transport with three-phonon scattering and randomly sampled four-phonon processes, after a fit of force constants to given forces (8 atoms, 1,210 three-phonon q-points): 2.3 min on 16 vCPUs (AMD EPYC).", "Together these used 5.9 vCPU-hours."]}}